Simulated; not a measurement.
{"formula": "Sc6Ge2PSe3", "space_group": "C2/m", "property": "Bader charges", "method": {"name": "r²SCAN, with Bader's analysis of the density", "program": "our DFT code", "known_error": "In our tests on over 100 crystals, our DFT code's and VASP's mean charges of an element differed by 0.01 e in the median, and by about 0.3 e at most, in perchlorates, where our DFT code's match a calculation with all the electrons."}, "notes": ["A Bader charge is not an oxidation state: in a salt it's usually smaller, and in an alloy it also counts how the atoms share the space.", "Our own script averages the atoms' charges, and gives any maximum of the density on a bond between two like atoms of a non-metal or metalloid to those atoms.", "Electrons between the atoms, as in an electride, count as an atom's unless the density has a maximum there."], "values": {"mean_charges_e": {"Sc": 1.64, "Ge": -1.87, "P": -1.87, "Se": -1.42}, "mean_basin_volumes_Å3": {"Sc": 11.3, "Ge": 30.0, "P": 28.3, "Se": 29.8}}, "structure": {"cell": {"a": 16.903, "b": 3.851, "c": 7.768, "beta": 103.94}, "sites": [["Sc", "4i", 0.1616, 0, 0.0906], ["Sc", "4i", 0.1688, 0, 0.5755], ["Sc", "4i", 0.4959, 0, 0.7627], ["Ge", "4i", 0.3335, 0, 0.6675], ["P", "2a", 0, 0, 0], ["Se", "2c", 0, 0, 0.5], ["Se", "4i", 0.3341, 0, 0.1656]], "relaxed_in": "r²SCAN", "starting_structure": "a calculated one from the Alexandria database"}, "ground_state": {"method": "r²SCAN", "program": "our DFT code", "energy_above_hull_meV_per_atom": 0, "magnetic_order": "none"}, "run_times": {"this_property": ["Our DFT code, r²SCAN single point with Bader charges (12 atoms, 405 k-points): 22 s on 16 vCPUs (AMD EPYC)."]}}